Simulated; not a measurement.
{"formula": "Ti4InC2Sb", "space_group": "P-6m2", "property": "orbital make-up of the electronic states", "method": {"name": "r²SCAN, with Löwdin's projections of the states", "program": "our DFT code", "known_error": "In our tests on 61 crystals, our DFT code and VASP agreed within 0.05 eV on a centre and 1 point on a share nine times in ten, but another choice of orbitals often changes a share by 10 to 60% of itself, and typically moves a centre by 0.1 eV, or by 0.3 for an early metal's d and 0.7 for a metal's p."}, "notes": ["Our DFT code projects the states on free atoms' orbitals, made orthogonal by Löwdin's method, and our own script averages over energy, so counts and shares are approximate.", "A shell's centre is the mean energy of the middle 80% of its filled states, over all its element's atoms, and its marks are the means around their 10% and 90% points. Its count includes its share of the bonds, so a formally empty shell has one too.", "Energies are from the Fermi level, and states are counted down to −17 eV. A shell may have gaps between its marks, so its centre is a mean and needn't be a level. Weight in a distant band can pull a mark far out, and the centre too.", "Densities of states are of both spins, and are converged to about 5%, except beside narrow peaks and in dips. Those at the Fermi level are averaged over about 0.1 eV, so beside a steep edge they take in its tail.", "The rest of the states lies in shells that aren't named, such as most elements' outer s, or in no orbital, as between the atoms. Most metals' empty p shells aren't projected on, so their neighbours' counts and shares take in part of that weight.", "These states are calculated without spin–orbit coupling, which would split In 5p and Sb 5p."], "values": {"filled_shells": {"Ti 3d": {"electrons_per_atom": 2.9, "centre_eV": -2.49, "lower_mark_eV": null, "upper_mark_eV": -0.5}, "In 5s": {"electrons_per_atom": 1.2, "centre_eV": -5.45, "lower_mark_eV": -8.4, "upper_mark_eV": -2.1}, "In 5p": {"electrons_per_atom": 2.3, "centre_eV": -2.77, "lower_mark_eV": null, "upper_mark_eV": -0.9}, "C 2p": {"electrons_per_atom": 3.4, "centre_eV": -3.63, "lower_mark_eV": -5.0, "upper_mark_eV": -2.8}, "Sb 5s": {"electrons_per_atom": 1.6, "centre_eV": -10.28, "lower_mark_eV": -13.0, "upper_mark_eV": -5.1}, "Sb 5p": {"electrons_per_atom": 3.5, "centre_eV": null, "lower_mark_eV": null, "upper_mark_eV": -1.4}}, "states_at_the_fermi_level_per_eV_per_atom": 0.36, "mean_states_per_eV_per_atom_in_ranges_from_the_fermi_level": {"−1.5 to 0 eV": 0.5, "−0.3 to 0 eV": 0.45, "0 to 0.3 eV": 0.43, "0 to 1.5 eV": 0.69}, "shares_at_the_fermi_level_percent": {"Ti 3d": 77, "Sb 5p": 13, "In 5p": 3, "C 2p": 3, "In 5s": 1, "Sb 5s": 1, "the rest": 3}, "states_at_the_fermi_level_per_eV_per_atom_of_its_element": {"Ti 3d": 0.56, "In 5s": 0.021, "In 5p": 0.09, "C 2p": 0.039, "Sb 5s": 0.016, "Sb 5p": 0.38}}, "structure": {"cell": {"a": 3.179, "c": 13.693}, "sites": [["Ti", "2g", 0, 0, 0.3364], ["Ti", "2h", "1/3", "2/3", 0.1759], ["In", "1a", 0, 0, 0], ["C", "2i", "2/3", "1/3", 0.2554], ["Sb", "1d", "1/3", "2/3", 0.5]], "relaxed_in": "r²SCAN", "starting_structure": "a calculated one from the Open Quantum Materials Database"}, "ground_state": {"method": "r²SCAN", "program": "our DFT code", "energy_above_hull_meV_per_atom": 33, "magnetic_order": "none"}, "notes_on_the_results": {"notes": ["Part of Sb 5p lies far down, among the s bands, which pull its lower mark down to −8.2 eV, and can pull its centre too, which comes out at −4.20 eV, so neither is given as a value.", "Part of Ti 3d lies far down, among the s bands, which pull its lower mark down to −6.7 eV, so that isn't given as a value.", "Part of In 5p lies far down, among the s bands, which pull its lower mark down to −7.0 eV, so that isn't given as a value.", "Within 1.5 eV of the Fermi level the density of states, per eV and atom and averaged over about 0.1 eV, is highest (0.92) at +0.40 eV. Within 1.5 eV of the Fermi level it is lowest (0.33) at −0.60 eV."]}, "run_times": {"this_property": ["Our DFT code, r²SCAN single point with density of states (8 atoms, 507 k-points, 2,880-point k-mesh for the density of states): 49 s on 4 vCPUs (AMD EPYC)."]}}